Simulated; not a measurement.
{"formula": "CaYO2(O2)", "space_group": "Cm", "property": "band gap and magnetic moments under pressure", "method": {"name": "r²SCAN, from cells of slightly less and more volume with the shape and atoms relaxed, at 0 K", "program": "dft", "known_error": "In our tests of r²SCAN on nine mostly stiff crystals without moments, the gap's dE/d ln V was on average 1.0 eV from the measured one and its dE/dP 7 meV per GPa, though a soft crystal's error per GPa can be many times that, and those tests say nothing of a magnet's slopes."}, "notes": ["The remaining notes are on the crystal's structure and ground state.", "Where the moments lie on non-metals, the gap in r²SCAN can be far narrower than a hybrid functional's.", "r²SCAN can choose the wrong magnetic order, or give one to a crystal that really has none."], "structure": {"cell": {"a": 6.779, "b": 3.711, "c": 6.678, "beta": 96.44}, "sites": [["Ca", "2a", 0, 0, 0], ["Y", "2a", 0.3694, 0, 0.4048], ["O", "2a", 0.0413, 0, 0.3717], ["O", "2a", 0.3343, 0, 0.0804], ["O", "2a", 0.598, 0, 0.7319], ["O", "2a", 0.7768, 0, 0.6678]], "relaxed_in": "r²SCAN", "starting_structure": "a calculated one from the Alexandria database"}, "values": {"gap_slope_with_pressure_meV_per_GPa": -46.5, "gap_slope_with_log_volume_eV": 3.77, "least_direct_gap_slope_with_log_volume_eV": 1.88, "log_moment_slope_with_log_volume": 0.2, "hydrostatic_bulk_modulus_GPa": 81.1}, "ground_state": {"method": "r²SCAN", "program": "dft", "energy_above_hull_meV_per_atom": 104, "band_gap_eV": 0.55, "magnetic_order": "antiferromagnetic"}, "notes_on_the_results": {"notes": ["With 2% less and more volume (steps of 0.02 in ln V), and the shape and atoms relaxed, in the same magnetic order, the pressure changes by +1.71 and −1.54 GPa, which is a bulk modulus of 81.1 GPa. Each 1% of volume changes a by 0.06%, b by 0.36% and c by 0.60%, and the angles too.", "The r²SCAN gap changes by −75 meV when squeezed and by +76 meV when stretched, so dE/d ln V is 3.77 eV and dE/dP is −46.5 meV per GPa.", "The least direct gap changes by −37 meV when squeezed and by +38 meV when stretched, so its dE/d ln V is 1.88 eV and its dE/dP is −23.1 meV per GPa.", "The integral of the spin density's size, which is 0.17 μB per atom, changes by −0.42% when squeezed and by +0.40% when stretched, so d ln m/d ln V is 0.20."]}, "run_times": {"this_property": ["r²SCAN relaxation in a fixed cell, 7 runs (12 atoms, 252 k-points, spin-polarised): from 19 s (2 steps) to 32 s (6 steps) on 16 vCPUs (AMD EPYC), summing to 3.0 min.", "r²SCAN single point with band energies, 3 runs (12 atoms, 252 k-points, bands at 58 k-points, spin-polarised): 17 to 28 s each on 16 vCPUs (AMD EPYC), summing to 63 s.", "Together these used 65 vCPU-minutes."]}}